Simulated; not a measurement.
{"formula": "Mo2CoIr", "space_group": "Pmm2", "property": "Mössbauer parameters", "of": {"nucleus": "193Ir"}, "method": {"name": "r²SCAN", "program": "dft", "known_error": "These runs use the DFT code's usual PAW data, as the ground state did."}, "notes": ["The hyperfine field rests on the calculated magnetic order, leaves out its orbital and dipolar parts, which can be as large, and isn't given as a value. It has hardly been tested at this nucleus, and may be several times off.", "Spin–orbit coupling is left out, which can move the gradients at and beside Ir. In our tests it moved some heavy elements' by next to nothing, and Bi's in Bi₂Se₃ by over half.", "The gradients are those of the magnetic state, whose order, uneven filling of the orbitals or slight distortion can give a site a gradient or an asymmetry that the structure's symmetry forbids.", "The remaining notes are on the crystal's structure and ground state.", "r²SCAN puts the magnetic metals Cr, Fe and Co too low in energy beside many of their compounds, so one that has been made can seem unstable, most of all where that element is among its competing phases.", "r²SCAN can give a metal moments that are too large, or that the real one lacks, and can choose the wrong order."], "values": {"sites": {"Ir": {"isomer_shift_mm_per_s": 1.51, "quadrupole_splitting_mm_per_s": -0.81, "Vzz_1e21_V_per_m2": -4.9, "asymmetry": 0.67, "Vzz_axis": "along b", "contact_hyperfine_field_T": null}}}, "structure": {"cell": {"a": 2.729, "b": 4.361, "c": 4.719}, "sites": [["Mo", "1a", 0, 0, 0], ["Mo", "1b", 0, 0.5, 0.3502], ["Co", "1c", 0.5, 0, 0.4858], ["Ir", "1d", 0.5, 0.5, 0.8351]], "relaxed_in": "r²SCAN", "starting_structure": "a calculated one from the Alexandria database"}, "ground_state": {"method": "r²SCAN", "program": "dft", "energy_above_hull_meV_per_atom": 95, "magnetic_order": "antiferromagnetic"}, "notes_on_the_results": {"notes": ["The parameters are for atoms at rest. Velocities are for the γ ray of 73 keV. The splitting has the sign of eQVzz, for the ground level's tabulated quadrupole moment Q of +751 mb (Stone, IAEA, INDC(NDS)-0833, 2021).", "At Ir the calculation gives a contact hyperfine field of size 5.6 T.", "By Löwdin's projections in the DFT code, Ir's d orbitals hold 7.85 electrons, and dxy + dx²−y² − (dxz + dyz)/2 − dz² is −0.03, with z along the axis of Vzz. These counts move charge from anions to cations, so they compare only between sites with like neighbours, and to about 0.03 electron. A positive imbalance makes Vzz more positive, but uneven p orbitals, which aren't counted, often outweigh it.", "The isomer shift is against Ir metal, from the density at the nucleus by a straight line that is fitted to the measured shifts of 7 sites. So few sites make the known error itself unsure, and five of them are complex ions, which we calculated in salts of our own choice."]}, "run_times": {"this_property": ["r²SCAN single point with electric field gradients (8 atoms, 3,432 k-points, spin-polarised): 1.7 min on 16 vCPUs (Intel Xeon).", "r²SCAN single point with electric field gradients on a coarser k-mesh as a check (8 atoms, 1,760 k-points, spin-polarised): 50 s on 16 vCPUs (Intel Xeon).", "r²SCAN single point (8 atoms, 2,048 k-points, spin-polarised): 1.9 min on 16 vCPUs (Intel Xeon).", "Together these used 70 vCPU-minutes."]}}